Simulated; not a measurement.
{"formula": "FeTe2", "space_group": "C2/m", "property": "relaxed structure and formation energy", "method": {"name": "r²SCAN", "program": "dft", "known_error": "On magnetic metals in our tests, it missed measured formation enthalpies by 0.08 eV per atom and volumes by 2% on average. Its competing phases and elements may have used any of our builds. Put on one zero, their energies agreed within 0.13 meV per atom in nine of ten, but about one magnetic run in fifty ended in another state."}, "notes": ["A learned potential took the relaxation's first steps, and DFT finished it. No distortion of lower symmetry was looked for, except any that an order of spins or orbitals brings, so the crystal may be unstable against one.", "The values with spin–orbit coupling rest on a further run, with no atom moved and the spins started along c. All the others leave it out.", "The hull is built from a list of measured and predicted phases of these elements, in the same method. Most of those were relaxed by a learned potential and then loosely by DFT, which in a few left the potential's cell as it was.", "In our tests the cohesive energies of 22 transition metals missed by 0.4 eV per atom on average, and a compound carries its elements' errors in proportion.", "The states at the Fermi level are averaged over about 0.1 eV.", "A label such as Fe1 counts that element's sites, in the structure's order.", "The formation energy is relative to ferromagnetic bcc Fe and trigonal Te.", "r²SCAN can give a metal moments that are too large, or that the real one lacks, and can choose the wrong order."], "values": {"formation_energy_eV_per_atom": -0.035, "energy_above_hull_meV_per_atom": 55, "cohesive_energy_eV_per_atom": 3.1, "band_gap_eV": 0.0, "states_at_fermi_level_per_eV_per_atom": 0.49, "unenhanced_sommerfeld_coefficient_mJ_per_K2_per_mol_of_atoms": 1.15, "density_g_per_cm3": 6.79, "volume_Å3_per_atom": 25.35, "magnetic_order": "antiferromagnetic", "kind_of_order_is_decided_in_this_method": true, "net_moment_μB_per_formula_unit": 0.0, "formation_energy_with_spin_orbit_eV_per_atom": -0.031, "band_gap_with_spin_orbit_eV": 0.0, "states_at_fermi_level_with_spin_orbit_per_eV_per_atom": 0.5, "dimensions_of_bonding": 3, "is_polar": false, "nearest_neighbours_Å": {"Fe–Te": 2.62}, "neighbours": {"Fe1": "6 Te (2 at 2.69 and 4 at 2.74 Å) [FeTe₆ octahedron]", "Fe2": "6 Te (1 at 2.62, 4 at 2.72 and 1 at 2.84 Å) [FeTe₆ octahedron, angles 78 to 95°]", "Te1": "3 Fe (1 at 2.69 and 2 at 2.72 Å) and 1 Te at 3.00 Å", "Te2": "3 Fe (2 at 2.72 and 1 at 2.84 Å) and 1 Te at 3.00 Å", "Te3": "3 Fe (1 at 2.62 and 2 at 2.74 Å) and 1 Te at 2.88 Å"}, "shortest_distances_of_other_pairs_Å": {"Fe–Fe": 3.94}, "lowest_mixture_of_other_formulas": [{"formula": "FeTe", "space_group": "Cmme", "share_of_atoms": 0.667, "formation_energy_eV_per_atom": -0.134, "structure_is_from": "the Materials Project"}, {"formula": "Te", "share_of_atoms": 0.333}], "energy_above_that_mixture_meV_per_atom": 55}, "measured": ["Measured on FeTe2 (Pnnm): band gap 0.92 eV (thermal gap).", "Measured on FeTe2 (marcasite, Pnnm): band gap 0.92 eV (polycrystal, thermal gap, from data above 600 K).", "Measured on FeTe2 (Pnnm): cohesive energy 3.02 eV per atom (atomization enthalpy at 298 K, from formation enthalpy).", "Measured on FeTe2 (frohbergite, Pnnm): density 8.067 g/cm³ (calculated from X-ray cell).", "Measured on FeTe2 (frohbergite, Pnnm): density 8.057 g/cm³ (calculated from X-ray cell).", "Measured on FeTe2 (marcasite, Pnnm): density 8.07 g/cm³ (from X-ray cell).", "Measured on FeTe2 (ε, Pnnm): formation enthalpy -17.3 kcal/mol, or -0.25 eV/atom (298 K).", "Measured on FeTe2 (Pnnm): formation enthalpy -17.2 kcal/mol (298 K).", "Measured on FeTe2 (Pnnm): volume 21.44 Å³/atom (diffraction)."], "structure": {"cell": {"a": 20.41, "b": 3.938, "c": 5.691, "beta": 93.84}, "sites": [["Fe", "2a", 0, 0, 0], ["Fe", "4i", 0.3424, 0, 0.4557], ["Te", "4i", 0.1207, 0, 0.8375], ["Te", "4i", 0.2086, 0, 0.2816], ["Te", "4i", 0.4571, 0, 0.691]], "relaxed_in": "r²SCAN", "before_relaxation": {"source": "a calculated one from the Alexandria database", "space_group": "C2/m", "cell": {"a": 19.183, "b": 3.844, "c": 5.393, "beta": 93.49}, "sites": [["Fe", "2a", 0, 0, 0], ["Fe", "4i", 0.3411, 0, 0.4673], ["Te", "4i", 0.1176, 0, 0.7963], ["Te", "4i", 0.2112, 0, 0.2857], ["Te", "4i", 0.455, 0, 0.7173]]}}, "notes_on_the_results": {"notes": ["Through its 6 Te, Fe1 shares edges with 2 Fe, and corners with 8 Fe (Fe–Te–Fe 121 to 124°). Through its 6 Te, Fe2 shares edges with 4 Fe, and corners with 4 Fe (Fe–Te–Fe 121 to 124°).", "Another structure of this formula, one from the Materials Project in space group Pnnm, lies 30 meV per atom below the crystal. That structure has a formation energy of −0.065 eV per atom and 21.2 Å³ per atom, and is listed with 6 atoms in its primitive cell. On its own mesh of k-points, that structure's gap is 0.6 eV in r²SCAN (a full calculation, which looks between those k-points, may find it up to 1 eV narrower, or closed). The Materials Project or the COD lists a sample in that space group."]}, "run_times": {"relaxation_and_ground_state": ["The learned potential PET-OMat, first guess at the structure, which DFT may not use (9 atoms): 9 s on 4 vCPUs (AMD EPYC).", "r²SCAN single point, 3 runs (9 atoms): from 17 s (200 k-points, light settings) to 32 s (48 k-points, spin-polarised) on 4 vCPUs (Intel Xeon), summing to 69 s.", "r²SCAN single point, 28 runs: from 10 s (9 atoms, 144 k-points, spin-polarised, light settings) to 87 s (18 atoms, 196 k-points, spin-polarised) on 16 vCPUs (Intel Xeon), summing to 13 min.", "r²SCAN relaxation, 11 runs (spin-polarised): from 22 s (9 atoms, 200 k-points, 2 steps) to 2.1 min (18 atoms, 108 k-points, 8 steps) on 16 vCPUs (Intel Xeon), summing to 11 min.", "r²SCAN single point with band energies (18 atoms, 196 k-points, bands at 168 k-points, spin-polarised): 2.0 min on 16 vCPUs (Intel Xeon).", "r²SCAN single point with density of states (18 atoms, 50 k-points, 400-point k-mesh for the density of states, spin-polarised): 62 s on 16 vCPUs (Intel Xeon).", "r²SCAN+SOC single point with density of states (18 atoms, 50 k-points, 400-point k-mesh for the density of states): 4.8 min on 16 vCPUs (Intel Xeon).", "Together these used 8.6 vCPU-hours."]}}